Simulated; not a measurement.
{"formula": "C7H3NO6U", "space_group": "P2_1/c", "property": "electric field gradients and quadrupole couplings", "method": {"name": "r²SCAN+rVV10", "program": "dft", "known_error": "In our tests on 74 crystals, 83 quadrupole couplings of various elements lay typically 10% from the measured ones, and within 25% four times in five, though small ones can be far off."}, "notes": ["The gradients are for atoms at rest. Vzz is the tensor's principal value of largest size. A coupling is the size of eQVzz/h, for the isotope's tabulated quadrupole moment Q (Stone, IAEA, INDC(NDS)-0833, 2021). A site's number counts its element's sites in the structure's order. The gradients are calculated with harder PAW data than usual, which can change the gradients at elements other than U by about a tenth.", "Spin–orbit coupling is left out, which can move the gradients at and beside U. In our tests it moved some heavy elements' by next to nothing, and Bi's in Bi₂Se₃ by over half.", "Our tests had no ²H, and no ¹⁴N in a molecule. Where water or a CH₃, NH₃ or NH₄ group turns, a measured coupling is an average, and can be far smaller.", "The remaining notes are on the crystal's structure and ground state.", "Where empty 5f levels set the gap, that in r²SCAN+rVV10 can be far narrower than a hybrid functional's, and we haven't tested it against measurement.", "With spin–orbit coupling a gap in r²SCAN+rVV10 is usually too narrow, so it needn't be nearer the real one than the gap without."], "caution": "Some of these results are doubtful; see the notes after them.", "values": {"sites": {"U": {"Vzz_1e21_V_per_m2": 107, "asymmetry": 0.17, "Vzz_axis": "towards a neighbouring O"}, "C1": {"Vzz_1e21_V_per_m2": 3.95, "asymmetry": 0.08}, "C2": {"Vzz_1e21_V_per_m2": 4.12, "asymmetry": 0.68}, "C3": {"Vzz_1e21_V_per_m2": 5.16, "asymmetry": 0.15}, "C4": {"Vzz_1e21_V_per_m2": 3.04, "asymmetry": 0.5}, "C5": {"Vzz_1e21_V_per_m2": 4.67, "asymmetry": 0.16}, "C6": {"Vzz_1e21_V_per_m2": 2.97, "asymmetry": 0.41}, "C7": {"Vzz_1e21_V_per_m2": 4.57, "asymmetry": 0.12}, "O1": {"Vzz_1e21_V_per_m2": 0.28, "asymmetry": 0.9, "isotope": "17O", "quadrupole_coupling_size_MHz": 0.173, "highest_NQR_line_MHz": 0.047}, "O2": {"Vzz_1e21_V_per_m2": 0.38, "asymmetry": 0.93, "isotope": "17O", "quadrupole_coupling_size_MHz": 0.235, "highest_NQR_line_MHz": 0.063}, "O3": {"Vzz_1e21_V_per_m2": -13.3, "asymmetry": 0.55, "isotope": "17O", "quadrupole_coupling_size_MHz": 8.24, "highest_NQR_line_MHz": 2.35}, "O4": {"Vzz_1e21_V_per_m2": -12.8, "asymmetry": 0.63, "isotope": "17O", "quadrupole_coupling_size_MHz": 7.94, "highest_NQR_line_MHz": 2.23}, "O5": {"Vzz_1e21_V_per_m2": -12.3, "asymmetry": 0.61, "isotope": "17O", "quadrupole_coupling_size_MHz": 7.61, "highest_NQR_line_MHz": 2.15}, "O6": {"Vzz_1e21_V_per_m2": -11.7, "asymmetry": 0.63, "isotope": "17O", "quadrupole_coupling_size_MHz": 7.24, "highest_NQR_line_MHz": 2.04}, "N": {"Vzz_1e21_V_per_m2": -7.34, "asymmetry": 0.2, "isotope": "14N", "quadrupole_coupling_size_MHz": 3.63, "highest_NQR_line_MHz": 2.9}, "H1": {"Vzz_1e21_V_per_m2": 2.78, "asymmetry": 0.05, "isotope": "2H", "quadrupole_coupling_size_MHz": 0.192, "highest_NQR_line_MHz": 0.147}, "H2": {"Vzz_1e21_V_per_m2": 2.64, "asymmetry": 0.07, "isotope": "2H", "quadrupole_coupling_size_MHz": 0.183, "highest_NQR_line_MHz": 0.14}, "H3": {"Vzz_1e21_V_per_m2": 2.66, "asymmetry": 0.02, "isotope": "2H", "quadrupole_coupling_size_MHz": 0.183, "highest_NQR_line_MHz": 0.139}}}, "structure": {"cell": {"a": 6.387, "b": 15.485, "c": 10.752, "beta": 119.49}, "sites": [["U", "4e", 0.0907, 0.1641, 0.039], ["C", "4e", 0.0264, 0.537, 0.865], ["C", "4e", 0.0542, 0.6211, 0.9144], ["C", "4e", 0.2021, 0.0076, 0.7296], ["C", "4e", 0.3495, 0.1503, 0.7334], ["C", "4e", 0.3584, 0.5264, 0.6316], ["C", "4e", 0.3963, 0.0642, 0.7792], ["C", "4e", 0.4767, 0.7242, 0.7028], ["O", "4e", 0.0382, 0.125, 0.1761], ["O", "4e", 0.1484, 0.2066, 0.9058], ["O", "4e", 0.1789, 0.5639, 0.6264], ["O", "4e", 0.3033, 0.7184, 0.5776], ["O", "4e", 0.3474, 0.0456, 0.0741], ["O", "4e", 0.4735, 0.2082, 0.2234], ["N", "4e", 0.1299, 0.1765, 0.6336], ["H", "4e", 0.1801, 0.4944, 0.9023], ["H", "4e", 0.2268, 0.6461, 0.9943], ["H", "4e", 0.2332, 0.5588, 0.2656]], "relaxed_in": "r²SCAN+rVV10", "starting_structure": "a measured one from the Crystallography Open Database"}, "ground_state": {"method": "r²SCAN+rVV10", "program": "dft", "energy_above_hull_meV_per_atom": 199, "magnetic_order": "none"}, "notes_on_the_results": {"notes": ["Where the asymmetry is near 1, Vzz's sign and axis say little.", "The remaining notes are on the crystal's structure and ground state.", "The ground state's band edges weren't searched for again with spin–orbit coupling, so its gap with that may be too wide."]}, "run_times": {"this_property": ["r²SCAN+rVV10 single point with electric field gradients (72 atoms, 48 k-points, 800 eV cutoff): 4.0 min on 16 vCPUs (AMD EPYC)."]}}